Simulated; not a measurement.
{"fragment": "Co(tmeda)Cl2", "formula": "CoC6H16N2Cl2", "covered_by": "N(CH3)2*, 4 in the cell, or 2.7 a nm²", "abbreviations": {"tmeda": "tetramethylethylenediamine, C6H16N2"}, "face": "CoSi₂(111)", "about": "Part of a network of reactions for the thermal atomic layer deposition of CoSi2 on itself. The slab was cut from the crystal at rev-vdW-DF2's lattice (a = 5.349 Å), and is 10.7 Å thick, with its lowest 50% of atoms held and Si outermost. In rev-vdW-DF2 it had the lowest surface energy of 18 endings of 9 low-index faces that aren't polar, each in its smallest cell, at chemical potentials midway between those of the film's equilibria with its two neighbouring solids. In rev-vdW-DF2's tests of this slab with Cl, CO and an adatom, a finer k-mesh than the energies' moved an energy of adsorption by up to 0.02 eV (1.6%), a wider cell (where the site was the same) by 0.01 eV (1.2%), and more held layers by 0.09 eV (7.5%), where the percentages are of those energies' mean size.", "method": "Plane-wave PAW DFT in our DFT code. rev-vdW-DF2 made the structures and vibrations, from starts that learned potentials proposed, and r²SCAN+rVV10, optB88-vdW and RPBE are single points on those structures. optB88-vdW is close kin to rev-vdW-DF2, so their agreement shows little. RPBE has no dispersion, so it binds large fragments too weakly, to the slab and to each other. A star marks what is adsorbed. Energies are electronic, with no zero-point energy unless they say so. PET-MAD ran with D3 dispersion. The slab is Co48Si96, with its lowest 72 atoms held, in a cell of 1.49 nm² by 30 Å, with a dipole correction. Its k-mesh is 2×2 shifted for structures and 3×3 shifted for energies, which are extrapolated from a Gaussian smearing of 0.2 eV. Each energy had a search for lower electronic states. rev-vdW-DF2's also tested for a magnet, and the other methods have spin only where it found one. In a bond or a structure the slab's atoms are marked (s) and the layer's (l), and z is from the slab's highest atom under the layer alone. Atoms count as bonded within 1.22 times the sum of their covalent radii plus 0.1 Å, and hollows of different stacking aren't told apart. Wavenumbers are with the slab held still, so by the reduced mass the stretch of a bond to one of its atoms is too low, by up to about half where that atom is much the lighter. The layer is held still too, so the stretch of a heavy atom's bond to one of its light atoms can be several times too low. The layer's copies are spectators, and whatever the equation names is added to them. Every structure has that same count, which stay whole on the slab but are arranged anew, and its energy is taken against the layer alone, as its own search arranged it, which needn't be the lowest way. What is added can squeeze the spectators into the rest of a small cell, which can cost more than on a wide face at this coverage. Only a metal atom that is added, bare or in a complex, may bond to spectators, and not if one of its ligands is their like. Any other bond to one counts as another species, and so as another step. Whether such a layer would form, or last at a process's temperature, isn't tested here.", "the_layer_alone_in_rev-vdW-DF2": {"copies_by_their_bonds": {"N to 1 Co and 1 Si": 4}}, "known_errors": ["Against 9 binding energies of H, O and small molecules on Ru, Rh and Ir, derived from measurements, the mean absolute error was 0.33 eV (29% of the mean size) in rev-vdW-DF2, 0.49 (43%) in r²SCAN+rVV10, 0.33 (29%) in optB88-vdW and 0.29 (25%) in RPBE. In rev-vdW-DF2, all of them were too strong. RPBE's error is mostly that of NH₃ and two alkanes, which it binds too weakly or not at all. In rev-vdW-DF2, 7 differences between them of over 0.2 eV (0.61 on average) were 25% off, and 100% had the right sign. So rev-vdW-DF2 missed our pass mark (0.2 eV and 25%, with differences under 50% off and 85% right in sign). Trends between faces are barely tested. No measured case had a halogen, a precursor or a large ligand, or was on Mo or a compound.", "In all 26 whole reactions that were checked against tabulated enthalpies (of metal halides, carbonyls and RuO₄), all four methods put the way from the gaseous precursor to the film too far uphill, by a mean 1.6 to 1.9 eV a molecule (47% to 57% of the mean size). Their spread doesn't show this error, and how it's shared among the steps is unknown.", "That check is of clean faces. Among spectators only two values were checked, water's binding among O on Ru and CO's barrier to burning among O on Rh (with 0.44 of a layer, against the measured 0.5), and the mean absolute error was 0.18 eV (20% of the mean size) in rev-vdW-DF2, 0.33 (37%) in r²SCAN+rVV10, 0.18 (21%) in optB88-vdW and 0.27 (30%) in RPBE. These are too few for a pass.", "A lower arrangement may exist. A fragment that is no step's reactant has seldom had such a start.", "Of 161 random states and tops on covered faces, a search twice as long from another seed found one lower by over 0.1 eV for 29 (18%), by 1.12 eV at most, and only a higher one for 25. It found one for 1 of the 2 that had none.", "In 14 random cases with no spin in the narrower cells, VASP's r²SCAN+rVV10 gave the saddles' heights over their two ends within 0.008 eV of this program's on average (1.0% of their mean size), and 0.04 eV at worst."], "search": "The learned potential PET-MAD relaxed 56 starts, and then 48 changes to the lowest. The starts brought the free molecule down onto the layer or into a hole in it, or took its poses from the clean face, so a lower form may lie behind a barrier. One more had DFT's state on the clean face, held while the spectators settled. Another learned potential relaxed the lowest again. DFT relaxed 7 of the proposed structures.", "reaction": "Co(tmeda)Cl2(g) → Co(tmeda)Cl2*", "its_energy_eV": {"covered": {"rev-vdW-DF2": -1.75, "r²SCAN+rVV10": -1.62, "optB88-vdW": -1.96, "RPBE": 1.02, "range": "2.98 eV, 188% of their mean size (0.34 eV without RPBE)", "signs": "differ, but only by RPBE's"}, "clean": {"rev-vdW-DF2": -2.35, "r²SCAN+rVV10": -2.3, "optB88-vdW": -2.35, "RPBE": -0.3}}, "rise_from_the_clean_face_eV": {"rev-vdW-DF2": 0.6, "r²SCAN+rVV10": 0.68, "optB88-vdW": 0.39, "RPBE": 1.32, "range": "0.93 eV, 124% of their mean size (0.29 eV without RPBE)", "signs": "agree"}, "entrance": "PET-MAD pressed the molecule through the layer onto the slab and lifted it off in several ways, and DFT relaxed only the highest point of the lowest one or two, with the height of its centre held and springs that keep its bonds from stretching far, which can raise it. A point whose layer then moved by over 0.8 Å is passed over, so the easiest way in may be lower. It lay 3.2 Å from the slab, and at -0.24 eV against the free molecule in rev-vdW-DF2. So no clear barrier over the gas was seen, but the potential may hide one further in. The layer moved by up to 0.3 Å in that relaxation, so a point further in may lie higher.", "in_rev-vdW-DF2": {"bonded": "Co to 1 Co and 2 Si; Cl to 1 Si (×2)", "bonded_on_the_clean_face": "Co to 1 Co and 2 Si; N to 1 Si; Cl to 1 Si (×2)", "bonds_to_the_slab_Å": {"Co1–Si(s)": [2.42, 2.68], "Co1–Co(s)": [2.58], "Cl26–Si(s)": [2.25], "Cl27–Si(s)": [2.26]}, "own_bonds_Å": {"C2–N6": 1.48, "N6–C7": 1.48, "N6–C11": 1.48, "C11–C14": 1.52, "C14–N17": 1.48, "N17–C18": 1.48, "N17–C22": 1.48, "Co1–Cl26": 2.51}, "bader_charge_e": -0.78, "bader_charges_e": {"Co1": 0.55, "C2": 0.28, "N6": -0.93, "C7": 0.29, "C11": 0.31, "C14": 0.31, "N17": -0.93, "C18": 0.29, "C22": 0.31, "Cl26": -0.71, "Cl27": -0.71}, "work_function_eV": {"the_layer_alone": 3.52, "with_it": 2.99}, "moment_of_the_cell_μB": 1.86, "to_the_nearest_spectators_Å": ["H21–H(l) 2.40", "H25–C(l) 2.48", "Cl26–H(l) 2.61"], "structure_Å": "Co1 0.00 0.00 1.70; C2 -2.96 -0.19 3.04; H3 -3.61 -0.44 3.91; H4 -2.94 0.89 2.88; H5 -3.37 -0.68 2.14; N6 -1.59 -0.69 3.28; C7 -1.69 -2.16 3.39; H8 -1.94 -2.58 2.40; H9 -2.49 -2.43 4.11; H10 -0.74 -2.61 3.72; C11 -1.09 -0.13 4.56; H12 -1.39 0.93 4.59; H13 -1.58 -0.64 5.42; C14 0.42 -0.24 4.69; H15 0.73 0.05 5.72; H16 0.74 -1.28 4.54; N17 1.12 0.60 3.70; C18 2.55 0.24 3.62; H19 2.67 -0.83 3.43; H20 3.07 0.50 4.57; H21 3.01 0.79 2.79; C22 1.06 2.01 4.13; H23 1.69 2.16 5.03; H24 0.03 2.31 4.36; H25 1.42 2.65 3.32; Cl26 1.17 -2.19 2.07; Cl27 -1.13 2.44 2.05; Co(s) 0.52 -0.52 -0.77; Si(s) 1.58 1.33 0.00; Si(s) -1.62 -0.48 -0.03; Si(s) 1.60 -2.42 -0.12; Si(s) -1.54 3.13 -0.06; H(l) 5.40 0.67 3.03; C(l) 3.41 3.61 2.20; H(l) 2.81 -4.16 1.59"}, "notes": ["Co(tmeda)Cl2* is bound differently on the clean face (Co to 1 Co and 2 Si; N to 1 Si; Cl to 1 Si (×2)), so the two faces' values are of unlike states."], "doubts": ["Some of these results are doubtful; see the notes after them."], "notes_on_the_results": {"doubts": ["Co(tmeda)Cl2* is 0.52 eV higher in rev-vdW-DF2 in the lowest pose found with no bond past the usual limit.", "Co(tmeda)Cl2* has no bond to the surface, but a Bader charge of -0.78 e in rev-vdW-DF2. The energy of such a transfer of charge depends on the cell's area, and these functionals tend to overstate it.", "In rev-vdW-DF2 2 of 6 starts of Co(tmeda)Cl2* on the clean face didn't stay as they were. The lowest of those became Co(tmeda)Cl* + Cl*, 0.12 eV above the given state, which may be short-lived."]}, "run_times": ["a search for a fragment's layers with the learned potential PET-MAD (234 atoms): 5,157 s on 16 vCPUs (AMD EPYC).", "anneals by molecular dynamics, and relaxations with a learned potential, and not DFT (180 atoms): 103 s on one shared H100.", "relaxations with a learned potential, and not DFT, 2 runs (180 to 207 atoms): 1 to 3 s each on one shared H100.", "rev-vdW-DF2 relaxation of a slab in our DFT code, 11 runs (180 to 207 atoms): 101 to 2,862 s each on 16 vCPUs (AMD EPYC, Intel Xeon).", "rev-vdW-DF2 single point on a slab in our DFT code, with a search for lower electronic states, 4 runs (180 atoms): 55 to 1,088 s each on 16 vCPUs (AMD EPYC, Intel Xeon).", "a search for a fragment's poses with the learned potential PET-MAD (171 atoms): 2,163 s on 16 vCPUs (Intel Xeon).", "a search for a fragment's poses among spectators with the learned potential PET-MAD (207 atoms): 2,909 s on 16 vCPUs (AMD EPYC).", "a search for spectators' places around a held fragment with the learned potential PET-MAD (207 atoms): 388 s on 16 vCPUs (AMD EPYC).", "r²SCAN+rVV10 single point on a slab in our DFT code, with a search for lower electronic states, 2 runs (180 atoms): 347 to 383 s each on 16 vCPUs (AMD EPYC).", "optB88-vdW single point on a slab in our DFT code, with a search for lower electronic states, 2 runs (180 atoms): 115 to 307 s each on 16 vCPUs (AMD EPYC, Intel Xeon).", "RPBE single point on a slab in our DFT code, with a search for lower electronic states, 2 runs (180 atoms): 76 to 82 s each on 16 vCPUs (AMD EPYC).", "rev-vdW-DF2 single point on a slab in our DFT code, with a search for lower electronic states, 3 runs (180 to 207 atoms): 380 to 681 s each on 32 vCPUs (AMD EPYC, Intel Xeon).", "rev-vdW-DF2 force constants of an adsorbate by finite differences in our DFT code, 5 runs (207 atoms): 1,406 to 2,894 s each on 16 vCPUs (AMD EPYC, Intel Xeon).", "r²SCAN+rVV10 single point on a slab in our DFT code, with a search for lower electronic states, 2 runs (207 atoms): 543 to 1,179 s each on 32 vCPUs (AMD EPYC).", "optB88-vdW single point on a slab in our DFT code, with a search for lower electronic states, 2 runs (207 atoms): 393 to 702 s each on 32 vCPUs (AMD EPYC).", "RPBE single point on a slab in our DFT code, with a search for lower electronic states, 2 runs (207 atoms): 281 to 566 s each on 32 vCPUs (AMD EPYC).", "rev-vdW-DF2 relaxation with a molecule's height held in our DFT code, with the learned potential PET-MAD choosing the steps, 2 runs (207 atoms): 675 to 1,163 s each on 16 vCPUs (AMD EPYC).", "a run of our DFT code that needed more memory (180 atoms): 298 s on 16 vCPUs (AMD EPYC)."]}